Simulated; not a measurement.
{"formula": "Sr2MgAs2", "space_group": "Ibam", "property": "relaxed structure and formation energy", "method": {"name": "r²SCAN+rVV10", "program": "dft"}, "notes": ["A learned potential took the relaxation's first steps, and DFT finished it. No distortion of lower symmetry was looked for, except any that an order of spins or orbitals brings, so the crystal may be unstable against one.", "The hull is built from a list of measured and predicted phases of these elements, in the same method. Most of those were relaxed by a learned potential and then loosely by DFT, which in a few left the potential's cell as it was.", "The gap in r²SCAN+rVV10 is typically 20 to 30% too narrow, by our tests."], "structure": {"cell": {"a": 6.97, "b": 12.662, "c": 6.384}, "sites": [["Sr", "8j", 0.1719, 0.3568, 0], ["Mg", "4a", 0, 0, 0.25], ["As", "8j", 0.2238, 0.1126, 0]], "relaxed_in": "r²SCAN+rVV10", "before_relaxation": {"source": "a calculated one from the Alexandria database", "space_group": "Ibam", "cell": {"a": 7.115, "b": 12.707, "c": 6.43}, "sites": [["Sr", "8j", 0.1697, 0.3574, 0], ["Mg", "4a", 0, 0, 0.25], ["As", "8j", 0.2258, 0.1125, 0]]}}, "values": {"formation_energy_eV_per_atom": -1.254, "energy_above_hull_meV_per_atom": 26, "cohesive_energy_eV_per_atom": 3.62, "band_gap_eV": 1.58, "gap_is_direct": true, "least_direct_gap_eV": 1.58, "density_g_per_cm3": 4.12, "volume_Å3_per_atom": 28.17, "magnetic_order": "none", "dimensions_of_bonding": 3, "is_polar": false, "nearest_neighbours_Å": {"Mg–As": 2.65, "Sr–As": 3.11}, "neighbours": {"Sr": "5 As at 3.11 to 3.32 Å and 2 Mg at 3.33 Å [1 more As at 3.87 Å]", "Mg": "4 As at 2.65 Å [MgAs₄ tetrahedron, angles 106 to 115°]", "As": "2 Mg at 2.65 Å (74° apart) and 5 Sr at 3.11 to 3.32 Å"}, "shortest_distances_of_other_pairs_Å": {"Mg–Mg": 3.19, "Sr–Sr": 3.99}, "lowest_mixture_of_other_formulas": [{"formula": "Sr3As2", "space_group": "Pnma", "share_of_atoms": 0.5, "formation_energy_eV_per_atom": -1.357, "structure_is_by_analogy": true}, {"formula": "SrMg2As2", "space_group": "P-3m1", "share_of_atoms": 0.5, "formation_energy_eV_per_atom": -1.161, "structure_is_from": "the Materials Project"}], "energy_above_that_mixture_meV_per_atom": 4}, "notes_on_the_results": {"notes": ["Through its 5 As, Sr shares edges with 7 Sr and 2 Mg, and corners with 6 Sr (Sr–As–Sr 90 to 174°) and 6 Mg. Through its 4 As, Mg shares edges with 4 Sr and 2 Mg, and corners with 12 Sr.", "The formation energy is relative to fcc Sr (ferromagnetic in r²SCAN+rVV10, unlike the real metal; the moments lower that metal by about 8 meV per Sr atom), hcp Mg and grey As.", "The crystal lies 26 meV per atom above another structure of this formula, one from OQMD in space group Cmc2_1. That structure has a formation energy of −1.281 eV per atom and 28.5 Å³ per atom, and is listed with 10 atoms in its primitive cell. On its own mesh of k-points, that structure's gap is 1.6 eV in r²SCAN+rVV10.", "No moments survive from a start with parallel spins.", "The band gap is direct, at the zone-boundary point k = (0, 1, 0). Here k is in the reciprocal axes of the conventional cell."], "on_the_method": {"known_error": "On compounds with a large volume per atom in our tests, it missed measured formation enthalpies by 0.06 eV per atom and volumes by 1.7% on average. Its competing phases and elements may have used any of our builds. Put on one zero, their energies agreed within 0.13 meV per atom in nine of ten, but about one magnetic run in fifty ended in another state."}}, "run_times": {"relaxation_and_ground_state": ["The learned potential PET-MAD, first guess at the structure, which DFT may not use (10 atoms): 10 s on 4 vCPUs (Intel Xeon).", "r²SCAN+rVV10 single point, 2 runs (10 atoms): 12 s (147 k-points) and 14 s (32 k-points, spin-polarised) on 4 vCPUs (AMD EPYC).", "r²SCAN+rVV10 relaxation (10 atoms, 32 k-points, 5 steps): 21 s on 4 vCPUs (AMD EPYC).", "r²SCAN+rVV10 single point with band energies (10 atoms, 32 k-points, bands at 61 k-points): 7 s on 16 vCPUs (AMD EPYC).", "r²SCAN+rVV10 single point with band energies (10 atoms, 32 k-points, bands at 4 k-points): 7 s on 4 vCPUs (AMD EPYC).", "Together these used 6.1 vCPU-minutes."]}}